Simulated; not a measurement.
{"formula": "LaIrGa", "space_group": "P6_3/mmc", "property": "Mössbauer parameters", "of": {"nucleus": "193Ir"}, "method": {"name": "r²SCAN", "program": "dft", "known_error": "These runs use's own PAW data, which differ from the ground state's."}, "notes": ["Spin–orbit coupling is left out, which can move the gradients at and beside Ir. In our tests it moved some heavy elements' by next to nothing, and Bi's in Bi₂Se₃ by over half."], "caution": "The crystal's structure or ground state is in some doubt; see the notes after the results.", "values": {"sites": {"Ir": {"isomer_shift_mm_per_s": 1.26, "quadrupole_splitting_mm_per_s": 4.89, "Vzz_1e21_V_per_m2": 31.7, "asymmetry": 0, "Vzz_axis": "along c"}}}, "structure": {"cell": {"a": 4.338, "c": 8.228}, "sites": [["La", "2a", 0, 0, 0], ["Ir", "2c", "1/3", "2/3", 0.25], ["Ga", "2d", "1/3", "2/3", 0.75]], "relaxed_in": "r²SCAN", "starting_structure": "a calculated one from the Alexandria database"}, "ground_state": {"method": "r²SCAN", "program": "dft", "energy_above_hull_meV_per_atom": 25, "magnetic_order": "none"}, "notes_on_the_results": {"notes": ["The parameters are for atoms at rest. Velocities are for the γ ray of 73 keV. The splitting has the sign of eQVzz, for the ground level's tabulated quadrupole moment Q of +751 mb (Stone, IAEA, INDC(NDS)-0833, 2021).", "By Löwdin's projections in the DFT code, Ir's d orbitals hold 8.13 electrons, and dxy + dx²−y² − (dxz + dyz)/2 − dz² is −0.09, with z along the axis of Vzz. These counts move charge from anions to cations, so they compare only between sites with like neighbours, and to about 0.03 electron. A positive imbalance makes Vzz more positive, but uneven p orbitals, which aren't counted, often outweigh it.", "The isomer shift is against Ir metal, from the density at the nucleus by a straight line that is fitted to the measured shifts of 7 sites. So few sites make the known error itself unsure, and five of them are complex ions, which we calculated in salts of our own choice.", "The remaining notes are on the crystal's structure and ground state.", "The crystal lies 25 meV per atom above another structure of this formula, one built by analogy with a form of CeIrGa, in space group Pnma."]}, "run_times": {"this_property": ["r²SCAN single point with electric field gradients (6 atoms, 3,610 k-points): 36 s on 4 vCPUs (Intel Xeon).", "r²SCAN single point with electric field gradients on a coarser k-mesh as a check (6 atoms, 1,800 k-points): 32 s on 4 vCPUs (Intel Xeon).", "r²SCAN single point (6 atoms, 864 k-points): 19 s on 4 vCPUs (Intel Xeon).", "Together these used 5.8 vCPU-minutes."]}}